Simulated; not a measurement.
{"formula": "Te2SeO7", "space_group": "Pmn2_1", "property": "spontaneous polarisation and its reversal", "method": {"name": "r²SCAN+rVV10, by the Berry phase along a path from a relaxed non-polar structure, at 0 K", "program": "The DFT code, with our own scripts for that structure, the path, the branch and the barrier", "known_error": "The error of these figures isn't known, since our tests against measurement counted no such run."}, "notes": ["Of six far references that were found, DFT was given only the two that a learned potential, PET-OMat, chose after relaxing each itself. No value here is the potential's.", "References were sought only in the crystal's primitive cell. An antipolar order that needs a larger cell wasn't tried, and could lie far lower, even below the crystal.", "The search can miss a real ferroelectric, as in our tests it did NaNO₂, which reverses by turning its groups.", "The values leave out spin–orbit coupling.", "The remaining notes are on the crystal's structure and ground state.", "The gap in r²SCAN+rVV10 is typically 20 to 30% too narrow, by our tests."], "caution": "Some of these results are doubtful; see the notes after them.", "values": {"spontaneous_polarisation_μC_per_cm2": null, "switching_barrier_upper_bound_meV_per_atom": null, "polar_well_depth_upper_bound_meV_per_atom": null, "ideal_switching_field_upper_bound_MV_per_cm": null}, "structure": {"cell": {"a": 8.577, "b": 7.371, "c": 4.768}, "sites": [["Te", "4b", 0.2062, 0.1709, 0], ["Se", "2a", 0, 0.4595, 0.4315], ["O", "2a", 0, 0.103, 0.1293], ["O", "2a", 0, 0.3027, 0.6792], ["O", "2a", 0, 0.6649, 0.5561], ["O", "4b", 0.1588, 0.431, 0.2363], ["O", "4b", 0.2147, 0.9165, 0.8469]], "relaxed_in": "r²SCAN+rVV10", "starting_structure": "a calculated one from the Open Quantum Materials Database"}, "ground_state": {"method": "r²SCAN+rVV10", "program": "dft", "energy_above_hull_meV_per_atom": 37, "magnetic_order": "none"}, "notes_on_the_results": {"notes": ["This run failed a check, so its figures are only in these notes, as calculated, and aren't given as values. The route that was found is so long and so high that it says little of the crystal's own polarisation.", "The polarisation came out as 33.8 μC/cm², along +c. The polarisation is the change from the reference, a non-polar structure halfway to the reversed crystal, on the one branch that the Berry phase follows over 18 points of a path from there to the crystal, which are interpolated and not relaxed. It is the charge that this route carries, and one that moves other atoms, or turns whole molecules, can give another size or the opposite sign.", "Relaxed with its symmetry held, the reference has space group P2/c, and came out 284 meV per atom above the crystal.", "With its own axes and origin, it has a = 5.156 Å, b = 7.163 Å, c = 8.077 Å and beta = 110.56°, with Te at 4g (0.224, 0.3437, 0.0556), Se at 2e (0, 0.0035, 0.25), O at 2a (0, 0, 0), O at 2e (0, 0.7709, 0.25), O at 2f (0.5, 0.4855, 0.25), O at 4g (0.1282, 0.4117, 0.4268) and O at 4g (0.2906, 0.1207, 0.3055).", "From the reference to the crystal, the crystal's sites move along the polarisation by Te +0.15, Se −0.18, O1 +0.77, O2 −0.12, O3 +0.42, O4 +0.05 and O5 −0.58 Å, measured from the mean of the O atoms. The largest shift in any direction is 1.29 Å, of O.", "Barrier to reversal: at most 416 meV per atom, at 50% of the way from the crystal to the reference. The points between the two are interpolated and not relaxed, so the hump may be far smaller or absent on a better path, and another route could be easier. Without the hump, the barrier would be the reference's own height.", "No switching field is given, since the polarisation, as interpolated over 16 even steps, grows only slowly along part of the path, or falls there.", "The path has a gap at every point that was calculated, and the reference's is 1.76 eV.", "Another reference, in space group P2_1/m, lies 342 meV per atom above the crystal. It gives no polarisation, since it has no gap, or one under 0.15 eV, in r²SCAN+rVV10 (whose gaps are usually too narrow).", "The search found only far references, which take a large shear, or a shift of over 1.2 Å for some atom or 0.56 Å as a root mean square. A real crystal may well not switch by so long a route.", "A path with a barrier of over 300 meV per atom doesn't show that a field could reverse the crystal."]}, "run_times": {"this_property": ["The learned potential PET-OMat, screening of polarisation-switching paths (20 atoms, 6 paths): 43 s on 4 vCPUs (AMD EPYC).", "r²SCAN+rVV10 relaxation, 5 runs (20 atoms): from 12 s (36 k-points, 3 steps) to 70 s (150 k-points, 11 steps) on 16 vCPUs (Intel Xeon), summing to 2.9 min.", "r²SCAN+rVV10 single point, 2 runs (20 atoms): 18 s (336 k-points) and 21 s (144 k-points) on 16 vCPUs (Intel Xeon).", "r²SCAN+rVV10 single point with band energies, 3 runs (20 atoms, 36 k-points): from 8 s (bands at 21 k-points) to 20 s (bands at 100 k-points) on 16 vCPUs (Intel Xeon), summing to 38 s.", "r²SCAN+rVV10 single point with Berry-phase polarisation, 20 runs (20 atoms, 140 k-points): 11 to 38 s each on 16 vCPUs, summing to 8.0 min.", "Together these used 3.3 vCPU-hours."]}}